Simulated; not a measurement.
{"material": "YIr₂ on GaAs(001)", "family": "metallic compounds on III–V and II–VI semiconductors", "design": {"semiconductor": "GaAs", "face": "(001)", "contact": "YIr2"}, "name": "YIr₂ on GaAs(001)", "semiconductor": "GaAs", "semiconductor_face": "(001)", "contact": "YIr2", "contact_structure": "relaxed from COD 2310885", "contact_space_group": "Fd-3m", "spin": "none, so any magnetic order is left out", "terminating_element": null, "segregated_element": null, "method": "Periodic cells of alternating semiconductor and contact, each with two interfaces and its own orientation of the contact, which takes the strain. The learned potential PET-MAD chose each cell's endings and arrangement. Our DFT code then relaxed all but the semiconductor's middle in r²SCAN (PAW, 480 eV). A barrier joins r²SCAN's Fermi level to the bulk's HSE06 band edges through the electrostatic potential in that middle, with spin–orbit coupling in the valence edge. It and the interface energy are means of the cell's two interfaces. The interface energy is against the bulk semiconductor and the strained contact, whose strain energy is the learned potential's, at the chemical potentials given, which are in the middle of any range that is left free, and against the pure element for any added atoms. That with no reservoir has each cell at the potentials that favour it least, of those that the two crystals allow. A relaxation has settled once its forces are under 0.12 eV/Å and the next step promises under 0.03 eV, or once they are under 0.35 eV/Å and two steps have gained under 0.03 eV.", "check_against_measurements": {"summary": "This method failed its comparison with measurements on such contacts. Against 47 published barriers of cleanly laid contacts on III–V crystals, nearly all pure metals and two on an antimony-covered face, it was 0.30 eV off (root mean square), and 0.19 eV too low on average. The difference between two contacts on one crystal was 0.22 eV off, which is worse than the 0.17 eV of predicting none, though the difference between two semiconductors under one metal did beat that. These compounds, the ordered alloys and interface energies are unchecked. So these values are this method's, and aren't known to be a real contact's.", "properties": {}}, "notes": ["arsenic's chemical potential is against its layers as r²SCAN relaxed them, which lie much further apart than in grey arsenic", "every interface is clean and at 0 K; the search lets the outer 3 to 4 Å of each crystal mix, which for a reactive metal can take up most or all of the contact, as that may be only 11 Å thick", "the search is short and can miss the lowest arrangement, and the barriers have no image lowering or band bending", "the k-mesh is shifted to leave out the zone's centre, so states at a band's very edge aren't sampled; a negative barrier means that the Fermi level lies in the band, and its size is rough", "VASP supplied the band edges' small steps from the k-mesh to the true extrema, and the spin–orbit shift"], "caution": "Some of these results are doubtful; see the notes after them.", "electron_barrier_eV": 0.39, "hole_barrier_eV": 0.84, "hse06_band_gap_eV": 1.23, "interface_energy_J_per_m2": 0.44, "interface_energy_with_no_reservoir_J_per_m2": 1.35, "values_are": "means over the cells", "cells_without_a_result": 0, "barrier_standard_error_eV": 0.13, "barrier_standard_error_is": "from these cells' scatter", "chemical_potentials_against_the_elements_eV": {"Ga": -0.45, "As": -0.45, "Y": -1.33, "Ir": -0.66}, "cells": [{"contact_face": "(111)", "contact_strains_percent": [6.4, 2.4], "area_angstrom2": 80.4, "formula": "As45Ga40Ir38Y25", "electron_barrier_eV": 0.65, "hole_barrier_eV": 0.58, "interface_energy_J_per_m2": 0.31, "k_mesh": [6, 2, 1], "largest_force_eV_per_angstrom": 0.071, "relaxation_settled": true, "thickest_mixed_layer_angstrom": 2.9, "contact_atoms": 63, "contact_atoms_over_3.6_angstrom_from_the_semiconductors": 42, "structure_from_the_learned_potential": {"lattice_angstrom": [[4.01, 4.01, 0.0], [-12.029, 8.019, 0.0], [-2.526, -1.524, 39.352]], "species": ["Ir", "Ir", "Ir", "Ir", "Ir", "Ir", "Ir", "Ir", "Ir", "Y", "Y", "Y", "Ir", "Ir", "Ir", "Y", "Y", "Y", "As", "As", "As", "As", "As", "Ga", "Ga", "Ga", "Ga", "Ga", "As", "As", "As", "As", "As", "Ga", "Ga", "Ga", "Ga", "Ga", "As", "As", "As", "As", "As", "Ga", "Ga", "Ga", "Ga", "Ga", "As", "As", "As", "As", "As", "Ga", "Ga", "Ga", "Ga", "Ga", "As", "As", "As", "As", "As", "Ga", "Ga", "Ga", "Ga", "Ga", "As", "As", "As", "As", "As", "Ga", "Ga", "Ga", "Ga", "Ga", "As", "As", "As", "As", "As", "Ga", "Ga", "Ga", "Ga", "Ga", "As", "As", "As", "As", "As", "Ga", "Ga", "Ga", "Ga", "Y", "As", "As", "As", "As", "As", "Y", "Y", "Y", "Ir", "Ir", "Ga", "Y", "Y", "Y", "Ir", "Ir", "Ir", "Ir", "Ir", "Ir", "Ir", "Ir", "Ir", "Y", "Y", "Y", "Ir", "Ir", "Ir", "Y", "Y", "Y", "Ir", "Ir", "Ir", "Ir", "Ir", "Ir", "Ir", "Ir", "Ir", "Y", "Y", "Y", "Ir", "Ir", "Ir", "Y", "Y", "Y"], "cartesian_positions_angstrom": [[-5.187, 7.44, -15.366], [-2.064, 3.883, -15.371], [-8.615, 10.645, -15.342], [-10.621, 8.674, -15.353], [0.03, 5.896, -15.368], [-1.276, 1.322, -15.354], [-7.157, 5.344, -15.295], [-2.63, 6.663, -15.288], [-7.915, 8.094, -15.265], [0.829, 3.31, -13.901], [-5.626, 10.254, -13.808], [-4.742, 4.44, -13.766], [-2.512, 2.28, -13.179], [-3.743, 7.794, -13.08], [-9.295, 9.253, -13.079], [-1.65, 5.266, -12.873], [-6.562, 7.261, -12.828], [-0.108, 0.282, -12.799], [-7.437, 9.802, -11.574], [-0.599, 2.801, -11.484], [-4.02, 6.059, -11.352], [-8.066, 5.515, -11.298], [-3.95, 2.802, -11.22], [-10.066, 9.803, -10.693], [-6.042, 5.918, -9.857], [-1.991, 6.046, -9.83], [-5.898, 9.87, -9.71], [-2.107, 2.15, -9.704], [1.992, 3.88, -8.816], [-10.011, 8.087, -8.711], [-1.986, 8.005, -8.39], [-6.053, 7.887, -8.375], [-1.978, 4.106, -8.32], [3.987, 4.003, -7.285], [0.131, 3.97, -7.124], [-8.117, 8.058, -7.09], [-4.03, 8.009, -7.017], [-3.992, 4.018, -6.969], [0.009, 1.954, -5.731], [-8.046, 6.039, -5.67], [-8.029, 10.074, -5.717], [0.033, 5.97, -5.666], [-4.013, 6.024, -5.611], [-6.015, 10.024, -4.253], [-2.005, 6.015, -4.253], [-6.015, 6.015, -4.253], [2.005, 2.005, -4.253], [-2.005, 2.005, -4.253], [-10.024, 8.019, -2.835], [-6.015, 4.01, -2.835], [-6.015, 8.019, -2.835], [2.005, 4.01, -2.835], [-2.005, 4.01, -2.835], [-4.01, 8.019, -1.418], [0.0, 4.01, -1.418], [-4.01, 4.01, -1.418], [-8.019, 8.019, -1.418], [0.0, 0.0, -1.418], [-8.019, 6.015, 0.0], [0.0, 6.015, 0.0], [-4.01, 6.015, 0.0], [-8.019, 10.024, 0.0], [0.0, 2.005, 0.0], [-2.005, 6.015, 1.418], [2.005, 2.005, 1.418], [-2.005, 2.005, 1.418], [-6.015, 6.015, 1.418], [-6.015, 10.024, 1.418], [-2.005, 8.019, 2.835], [2.005, 4.01, 2.835], [-2.005, 4.01, 2.835], [-6.015, 8.019, 2.835], [-10.024, 8.019, 2.835], [0.0, 4.01, 4.253], [-8.019, 8.019, 4.253], [0.0, 0.0, 4.253], [-4.01, 4.01, 4.253], [-4.01, 8.019, 4.253], [0.011, 5.999, 5.693], [-8.009, 10.044, 5.663], [-0.009, 2.018, 5.714], [-4.039, 6.003, 5.661], [-8.008, 6.009, 5.645], [-5.986, 10.041, 7.042], [-2.035, 5.957, 7.052], [-6.039, 5.992, 7.089], [2.035, 2.112, 7.099], [-2.016, 1.986, 7.182], [-9.869, 8.061, 8.402], [-2.149, 7.959, 8.457], [-6.017, 8.034, 8.488], [-2.065, 4.031, 8.574], [2.002, 4.011, 8.699], [-11.831, 7.922, 9.761], [-4.179, 4.1, 9.806], [-7.956, 8.005, 9.958], [-4.097, 7.976, 9.967], [-0.166, 3.894, 10.658], [-7.325, 10.106, 11.347], [-4.459, 5.931, 11.42], [-7.945, 5.962, 11.495], [0.652, 1.386, 11.717], [-0.005, 6.506, 11.703], [-8.763, 8.294, 13.006], [-2.73, 7.399, 12.989], [-1.759, 1.644, 13.255], [-6.197, 6.196, 13.23], [-7.74, 11.442, 13.389], [-0.815, 4.768, 13.581], [-5.559, 9.203, 13.912], [-3.831, 4.334, 14.033], [1.342, 2.595, 14.257], [-7.373, 7.297, 15.44], [-1.97, 6.055, 15.484], [-4.663, 6.813, 15.475], [-8.071, 9.946, 15.555], [-10.098, 7.856, 15.556], [-1.369, 3.283, 15.63], [-6.552, 4.756, 15.536], [-0.651, 0.584, 15.66], [0.644, 5.264, 15.633], [-5.32, 9.326, 17.151], [-4.033, 3.997, 17.2], [1.32, 2.602, 17.329], [-3.13, 7.161, 17.612], [-1.809, 1.766, 17.705], [-8.498, 8.37, 17.634], [-6.243, 6.26, 18.143], [-0.939, 4.907, 18.183], [-7.592, 11.513, 18.206], [-3.576, 5.568, 19.769], [1.751, 4.209, 19.799], [-8.91, 6.881, 19.794], [-4.267, 8.229, 19.781], [-2.945, 2.892, 19.796], [-9.577, 9.55, 19.797], [-1.593, 7.557, 19.761], [-0.261, 2.209, 19.817], [-6.918, 8.894, 19.781], [-6.227, 6.249, 21.39], [-0.958, 4.854, 21.386], [-7.588, 11.564, 21.415], [-4.118, 3.993, 21.913], [1.293, 2.597, 21.916], [-5.372, 9.402, 21.946], [-3.149, 7.165, 22.376], [-1.871, 1.751, 22.321], [-8.471, 8.469, 22.38]]}, "structure_relaxed_in_r2scan": {"lattice_angstrom": [[4.01, 4.01, 0.0], [-12.029, 8.019, 0.0], [-2.556, -1.516, 39.274]], "species": ["Ir", "Ir", "Ir", "Ir", "Ir", "Ir", "Ir", "Ir", "Ir", "Y", "Y", "Y", "Ir", "Ir", "Ir", "Y", "Y", "Y", "As", "As", "As", "As", "As", "Ga", "Ga", "Ga", "Ga", "Ga", "As", "As", "As", "As", "As", "Ga", "Ga", "Ga", "Ga", "Ga", "As", "As", "As", "As", "As", "Ga", "Ga", "Ga", "Ga", "Ga", "As", "As", "As", "As", "As", "Ga", "Ga", "Ga", "Ga", "Ga", "As", "As", "As", "As", "As", "Ga", "Ga", "Ga", "Ga", "Ga", "As", "As", "As", "As", "As", "Ga", "Ga", "Ga", "Ga", "Ga", "As", "As", "As", "As", "As", "Ga", "Ga", "Ga", "Ga", "Ga", "As", "As", "As", "As", "As", "Ga", "Ga", "Ga", "Ga", "Y", "As", "As", "As", "As", "As", "Y", "Y", "Y", "Ir", "Ir", "Ga", "Y", "Y", "Y", "Ir", "Ir", "Ir", "Ir", "Ir", "Ir", "Ir", "Ir", "Ir", "Y", "Y", "Y", "Ir", "Ir", "Ir", "Y", "Y", "Y", "Ir", "Ir", "Ir", "Ir", "Ir", "Ir", "Ir", "Ir", "Ir", "Y", "Y", "Y", "Ir", "Ir", "Ir", "Y", "Y", "Y"], "cartesian_positions_angstrom": [[-5.205, 7.405, -15.338], [-2.087, 3.888, -15.378], [-8.715, 10.644, -15.355], [-10.603, 8.719, -15.343], [0.034, 5.986, -15.381], [-1.251, 1.322, -15.32], [-7.14, 5.367, -15.294], [-2.607, 6.681, -15.274], [-7.904, 8.109, -15.251], [0.788, 3.353, -13.864], [-5.596, 10.257, -13.809], [-4.716, 4.46, -13.724], [-2.512, 2.29, -13.192], [-3.734, 7.786, -13.103], [-9.293, 9.316, -13.049], [-1.64, 5.295, -12.853], [-6.562, 7.277, -12.794], [-0.108, 0.275, -12.821], [-7.374, 9.8, -11.616], [-0.629, 2.782, -11.474], [-3.996, 6.101, -11.327], [-8.059, 5.492, -11.294], [-3.955, 2.862, -11.218], [-10.107, 9.826, -10.704], [-6.026, 5.915, -9.854], [-1.957, 6.016, -9.827], [-5.901, 9.877, -9.7], [-2.148, 2.143, -9.698], [1.984, 3.868, -8.805], [-10.003, 8.094, -8.696], [-1.985, 7.992, -8.4], [-6.062, 7.89, -8.372], [-1.986, 4.096, -8.294], [3.988, 4.001, -7.28], [0.126, 3.965, -7.113], [-8.116, 8.048, -7.075], [-4.027, 8.001, -7.028], [-4.005, 4.018, -6.965], [0.006, 1.951, -5.719], [-8.046, 6.027, -5.664], [-8.026, 10.074, -5.712], [0.029, 5.971, -5.657], [-4.013, 6.025, -5.607], [-6.015, 10.024, -4.253], [-2.005, 6.015, -4.253], [-6.015, 6.015, -4.253], [2.005, 2.005, -4.253], [-2.005, 2.005, -4.253], [-10.024, 8.019, -2.835], [-6.015, 4.01, -2.835], [-6.015, 8.019, -2.835], [2.005, 4.01, -2.835], [-2.005, 4.01, -2.835], [-4.01, 8.019, -1.418], [0.0, 4.01, -1.418], [-4.01, 4.01, -1.418], [-8.019, 8.019, -1.418], [0.0, 0.0, -1.418], [-8.019, 6.015, 0.0], [0.0, 6.015, 0.0], [-4.01, 6.015, 0.0], [-8.019, 10.024, 0.0], [0.0, 2.005, 0.0], [-2.005, 6.015, 1.418], [2.005, 2.005, 1.418], [-2.005, 2.005, 1.418], [-6.015, 6.015, 1.418], [-6.015, 10.024, 1.418], [-2.005, 8.019, 2.835], [2.005, 4.01, 2.835], [-2.005, 4.01, 2.835], [-6.015, 8.019, 2.835], [-10.024, 8.019, 2.835], [0.0, 4.01, 4.253], [-8.019, 8.019, 4.253], [0.0, 0.0, 4.253], [-4.01, 4.01, 4.253], [-4.01, 8.019, 4.253], [0.018, 6.0, 5.694], [-8.014, 10.041, 5.658], [-0.015, 2.015, 5.712], [-4.033, 6.002, 5.661], [-8.004, 6.009, 5.639], [-5.987, 10.028, 7.032], [-2.025, 5.958, 7.054], [-6.037, 5.993, 7.09], [2.029, 2.101, 7.098], [-2.014, 1.98, 7.198], [-9.873, 8.046, 8.376], [-2.136, 7.959, 8.457], [-6.026, 8.034, 8.484], [-2.056, 4.036, 8.571], [2.012, 3.994, 8.702], [-11.813, 7.888, 9.784], [-4.165, 4.126, 9.81], [-7.974, 8.032, 9.946], [-4.097, 7.991, 9.956], [-0.144, 3.891, 10.663], [-7.223, 10.078, 11.358], [-4.492, 5.959, 11.42], [-7.913, 5.978, 11.46], [0.691, 1.37, 11.705], [-0.045, 6.515, 11.676], [-8.749, 8.31, 12.984], [-2.693, 7.377, 12.961], [-1.756, 1.647, 13.222], [-6.211, 6.198, 13.23], [-7.76, 11.421, 13.385], [-0.77, 4.712, 13.596], [-5.507, 9.216, 13.883], [-3.809, 4.318, 14.013], [1.34, 2.604, 14.208], [-7.35, 7.329, 15.395], [-1.961, 6.086, 15.453], [-4.661, 6.762, 15.487], [-7.973, 9.94, 15.558], [-10.109, 7.821, 15.55], [-1.401, 3.284, 15.648], [-6.538, 4.762, 15.52], [-0.634, 0.6, 15.647], [0.671, 5.314, 15.627], [-5.299, 9.307, 17.122], [-4.024, 4.012, 17.196], [1.306, 2.612, 17.284], [-3.098, 7.191, 17.592], [-1.799, 1.707, 17.698], [-8.574, 8.366, 17.569], [-6.242, 6.262, 18.116], [-0.948, 4.93, 18.142], [-7.608, 11.496, 18.171], [-3.592, 5.585, 19.744], [1.689, 4.215, 19.774], [-8.843, 6.913, 19.756], [-4.258, 8.264, 19.73], [-2.93, 2.908, 19.772], [-9.571, 9.564, 19.743], [-1.605, 7.554, 19.749], [-0.255, 2.274, 19.778], [-6.926, 8.84, 19.739], [-6.247, 6.245, 21.366], [-0.975, 4.85, 21.341], [-7.601, 11.574, 21.352], [-4.156, 3.951, 21.872], [1.332, 2.568, 21.885], [-5.446, 9.451, 21.861], [-3.202, 7.182, 22.329], [-1.894, 1.757, 22.278], [-8.5, 8.478, 22.327]]}}, {"contact_face": "(311)", "contact_strains_percent": [6.4, -3.8], "area_angstrom2": 48.2, "formula": "As23Ga23Ir23Y15", "electron_barrier_eV": 0.26, "hole_barrier_eV": 0.96, "interface_energy_J_per_m2": 0.61, "rough_electron_barriers_at_the_semiconductors_upper_and_lower_faces_from_the_field_in_its_middle_eV": [0.39, 0.13], "depth_of_the_deepest_atom_whose_bonding_differs_from_the_bulks_angstrom": 4.4, "k_mesh": [6, 4, 1], "largest_force_eV_per_angstrom": 0.051, "relaxation_settled": true, "thickest_mixed_layer_angstrom": 2.5, "contact_atoms": 38, "contact_atoms_over_3.6_angstrom_from_the_semiconductors": 21, "structure_from_the_learned_potential": {"lattice_angstrom": [[4.01, 4.01, 0.0], [-8.019, 4.01, 0.0], [1.099, -3.353, 36.129]], "species": ["Y", "Ir", "Ir", "Ir", "Y", "Ir", "Y", "Ir", "Ir", "Ir", "Y", "Ga", "Ga", "As", "Y", "Y", "As", "As", "Ga", "Ga", "Ga", "As", "As", "As", "Ga", "Ga", "Ga", "As", "As", "As", "Ga", "Ga", "Ga", "As", "As", "As", "Ga", "Ga", "Ga", "As", "As", "As", "Ga", "Ga", "Ga", "As", "As", "As", "Ga", "Ga", "Ga", "As", "As", "As", "Y", "Ga", "Ga", "Ga", "As", "As", "Y", "Ir", "Ir", "Ir", "Y", "Ir", "Y", "Ir", "Ir", "Ir", "Y", "Ir", "Y", "Ir", "Ir", "Ir", "Y", "Ir", "Y", "Ir", "Ir", "Ir", "Y", "Ir"], "cartesian_positions_angstrom": [[-4.156, 7.382, -14.473], [-3.19, 4.496, -14.097], [0.839, 2.553, -14.148], [-1.238, 6.431, -14.066], [-2.368, 1.591, -14.066], [-5.593, 4.831, -13.177], [-0.865, 4.045, -12.313], [-0.025, 1.122, -12.008], [-4.02, 3.114, -11.736], [1.951, 3.032, -11.614], [-3.207, 6.294, -11.56], [-2.32, 1.436, -11.189], [-5.702, 4.731, -10.679], [-2.605, 3.993, -9.692], [-0.008, 2.089, -9.315], [-0.471, 5.849, -9.083], [1.966, 4.046, -8.885], [-6.226, 3.949, -8.384], [-3.963, 4.156, -7.275], [3.753, 3.936, -7.062], [-0.321, 3.955, -7.017], [-4.019, 5.987, -5.689], [-0.015, 1.954, -5.653], [-3.975, 2.069, -5.751], [-2.005, 2.005, -4.253], [-2.005, 6.015, -4.253], [-6.015, 6.015, -4.253], [-2.005, 4.01, -2.835], [-6.015, 4.01, -2.835], [2.005, 4.01, -2.835], [0.0, 0.0, -1.418], [0.0, 4.01, -1.418], [-4.01, 4.01, -1.418], [0.0, 2.005, 0.0], [0.0, 6.015, 0.0], [-4.01, 6.015, 0.0], [-2.005, 6.015, 1.418], [2.005, 2.005, 1.418], [-2.005, 2.005, 1.418], [-6.015, 4.01, 2.835], [2.005, 4.01, 2.835], [-2.005, 4.01, 2.835], [0.0, 4.01, 4.253], [-4.01, 4.01, 4.253], [0.0, 0.0, 4.253], [-0.016, 5.999, 5.678], [-3.956, 6.006, 5.66], [-0.037, 2.03, 5.723], [2.078, 2.089, 7.015], [-1.978, 5.927, 7.119], [-2.111, 2.027, 7.149], [-6.128, 4.003, 8.427], [-2.008, 4.015, 8.694], [2.048, 4.001, 8.728], [0.07, 2.06, 9.413], [-4.175, 4.618, 9.703], [-3.994, 7.144, 10.289], [-0.253, 4.795, 10.947], [-5.32, 3.029, 11.516], [-1.0, 1.926, 11.938], [-3.729, 5.172, 12.614], [-7.376, 4.18, 12.527], [-3.187, 2.072, 12.954], [-1.16, 4.072, 13.172], [1.71, 3.288, 13.176], [-1.542, 6.699, 13.972], [-0.816, 1.767, 14.94], [-5.953, 4.997, 15.045], [-3.955, 6.958, 15.064], [0.011, 5.056, 15.295], [-3.051, 4.031, 15.523], [1.69, 3.335, 16.247], [-1.604, 6.607, 17.121], [-4.661, 5.71, 17.352], [-2.635, 1.683, 17.479], [-0.659, 3.668, 17.466], [0.244, 0.786, 17.734], [-3.056, 4.048, 18.559], [1.705, 3.318, 19.32], [-1.418, 2.443, 19.768], [-3.378, 6.427, 19.685], [-5.414, 4.417, 19.654], [-0.508, 5.501, 20.006], [0.225, 0.764, 20.764]]}, "structure_relaxed_in_r2scan": {"lattice_angstrom": [[4.01, 4.01, 0.0], [-8.019, 4.01, 0.0], [1.079, -3.272, 36.144]], "species": ["Y", "Ir", "Ir", "Ir", "Y", "Ir", "Y", "Ir", "Ir", "Ir", "Y", "Ga", "Ga", "As", "Y", "Y", "As", "As", "Ga", "Ga", "Ga", "As", "As", "As", "Ga", "Ga", "Ga", "As", "As", "As", "Ga", "Ga", "Ga", "As", "As", "As", "Ga", "Ga", "Ga", "As", "As", "As", "Ga", "Ga", "Ga", "As", "As", "As", "Ga", "Ga", "Ga", "As", "As", "As", "Y", "Ga", "Ga", "Ga", "As", "As", "Y", "Ir", "Ir", "Ir", "Y", "Ir", "Y", "Ir", "Ir", "Ir", "Y", "Ir", "Y", "Ir", "Ir", "Ir", "Y", "Ir", "Y", "Ir", "Ir", "Ir", "Y", "Ir"], "cartesian_positions_angstrom": [[-4.138, 7.364, -14.466], [-3.23, 4.471, -14.105], [0.899, 2.567, -14.17], [-1.238, 6.386, -14.069], [-2.405, 1.562, -14.005], [-5.633, 4.778, -13.15], [-0.87, 4.032, -12.32], [-0.039, 1.129, -12.005], [-4.02, 3.113, -11.699], [1.935, 3.014, -11.653], [-3.245, 6.254, -11.558], [-2.315, 1.415, -11.136], [-5.743, 4.71, -10.67], [-2.582, 3.991, -9.718], [-0.017, 2.124, -9.29], [-0.488, 5.86, -9.074], [1.957, 4.068, -8.862], [-6.222, 3.967, -8.386], [-3.916, 4.175, -7.288], [3.742, 3.96, -7.05], [-0.386, 3.978, -6.956], [-4.023, 6.003, -5.681], [-0.006, 1.966, -5.638], [-3.98, 2.091, -5.724], [-2.005, 2.005, -4.253], [-2.005, 6.015, -4.253], [-6.015, 6.015, -4.253], [-2.005, 4.01, -2.835], [-6.015, 4.01, -2.835], [2.005, 4.01, -2.835], [0.0, 0.0, -1.418], [0.0, 4.01, -1.418], [-4.01, 4.01, -1.418], [0.0, 2.005, 0.0], [0.0, 6.015, 0.0], [-4.01, 6.015, 0.0], [-2.005, 6.015, 1.418], [2.005, 2.005, 1.418], [-2.005, 2.005, 1.418], [-6.015, 4.01, 2.835], [2.005, 4.01, 2.835], [-2.005, 4.01, 2.835], [0.0, 4.01, 4.253], [-4.01, 4.01, 4.253], [0.0, 0.0, 4.253], [-0.008, 6.0, 5.655], [-3.928, 6.0, 5.636], [-0.012, 2.023, 5.688], [2.101, 2.062, 6.991], [-1.962, 5.939, 7.124], [-2.079, 2.015, 7.108], [-6.121, 4.018, 8.416], [-1.992, 3.983, 8.63], [2.091, 3.985, 8.61], [0.108, 2.119, 9.485], [-4.148, 4.592, 9.715], [-4.041, 7.181, 10.318], [-0.193, 4.795, 11.031], [-5.37, 3.049, 11.552], [-1.055, 2.004, 11.938], [-3.737, 5.214, 12.622], [-7.408, 4.286, 12.524], [-3.178, 2.076, 13.066], [-1.197, 4.094, 13.262], [1.705, 3.303, 13.225], [-1.584, 6.711, 13.98], [-0.814, 1.759, 14.939], [-5.955, 5.008, 15.112], [-3.976, 6.96, 15.113], [-0.04, 5.127, 15.393], [-3.072, 4.05, 15.564], [1.65, 3.347, 16.29], [-1.651, 6.635, 17.161], [-4.639, 5.727, 17.38], [-2.627, 1.726, 17.474], [-0.72, 3.666, 17.477], [0.23, 0.816, 17.769], [-3.144, 3.996, 18.623], [1.664, 3.347, 19.319], [-1.396, 2.512, 19.808], [-3.424, 6.434, 19.721], [-5.431, 4.51, 19.729], [-0.537, 5.551, 20.053], [0.108, 0.701, 20.783]]}}, {"contact_face": "(100)", "contact_strains_percent": [6.4, 6.4], "area_angstrom2": 64.3, "formula": "As34Ga32Ir26Y18", "electron_barrier_eV": 0.25, "hole_barrier_eV": 0.97, "interface_energy_J_per_m2": 0.4, "rough_electron_barriers_at_the_semiconductors_upper_and_lower_faces_from_the_field_in_its_middle_eV": [0.35, 0.16], "depth_of_the_deepest_atom_whose_bonding_differs_from_the_bulks_angstrom": 4.1, "k_mesh": [4, 4, 1], "largest_force_eV_per_angstrom": 0.047, "relaxation_settled": true, "thickest_mixed_layer_angstrom": 2.4, "contact_atoms": 44, "contact_atoms_over_3.6_angstrom_from_the_semiconductors": 22, "structure_from_the_learned_potential": {"lattice_angstrom": [[8.019, 0.0, 0.0], [0.0, 8.019, 0.0], [3.049, 3.429, 35.987]], "species": ["Y", "Y", "Ir", "Ir", "Ir", "Ir", "Y", "Y", "As", "As", "Ir", "As", "Ir", "As", "Y", "Ga", "Y", "Ga", "Ga", "Ga", "As", "As", "As", "As", "Ga", "Ga", "Ga", "Ga", "As", "As", "As", "As", "Ga", "Ga", "Ga", "Ga", "As", "As", "As", "As", "Ga", "Ga", "Ga", "Ga", "As", "As", "As", "As", "Ga", "Ga", "Ga", "Ga", "As", "As", "As", "As", "Ga", "Ga", "Ga", "Ga", "As", "As", "As", "As", "Ga", "Ga", "Ga", "Ga", "As", "As", "As", "As", "Ga", "Ga", "Y", "Y", "Ga", "Ga", "As", "As", "Y", "Y", "Ir", "Ir", "Ir", "Ir", "Y", "Y", "Ir", "Ir", "Ir", "Ir", "Y", "Y", "Ir", "Ir", "Ir", "Ir", "Y", "Y", "Ir", "Ir", "Ir", "Ir", "Y", "Y", "Ir", "Ir", "Ir", "Ir"], "cartesian_positions_angstrom": [[0.81, 6.711, -15.303], [5.048, 2.812, -15.272], [7.933, 3.921, -14.508], [5.954, 5.693, -14.315], [3.842, 7.785, -14.182], [1.806, 1.844, -14.097], [2.908, 4.84, -13.453], [6.826, 0.562, -13.322], [1.635, 7.604, -12.675], [4.057, 1.936, -12.67], [6.193, 3.338, -12.385], [0.646, 3.094, -12.266], [7.993, 5.563, -12.216], [5.381, 5.798, -11.986], [3.775, 7.828, -10.808], [1.725, 5.703, -10.381], [4.095, 3.682, -10.317], [6.838, 2.231, -10.13], [6.918, 6.046, -9.943], [1.316, 1.954, -9.9], [6.039, 0.118, -8.773], [1.888, 7.835, -8.66], [1.944, 3.953, -8.473], [6.156, 4.1, -8.46], [3.978, 8.0, -7.226], [7.956, -0.001, -7.158], [4.029, 4.037, -7.042], [0.031, 4.005, -6.946], [4.014, 6.06, -5.697], [4.015, 1.968, -5.729], [8.013, 6.057, -5.665], [8.02, 1.956, -5.668], [6.015, 2.005, -4.253], [6.015, 6.015, -4.253], [2.005, 2.005, -4.253], [2.005, 6.015, -4.253], [6.015, 4.01, -2.835], [6.015, 0.0, -2.835], [2.005, 4.01, -2.835], [2.005, 0.0, -2.835], [0.0, 0.0, -1.418], [0.0, 4.01, -1.418], [4.01, 0.0, -1.418], [4.01, 4.01, -1.418], [0.0, 2.005, 0.0], [0.0, 6.015, 0.0], [4.01, 2.005, 0.0], [4.01, 6.015, 0.0], [2.005, 6.015, 1.418], [2.005, 2.005, 1.418], [6.015, 6.015, 1.418], [6.015, 2.005, 1.418], [2.005, 0.0, 2.835], [2.005, 4.01, 2.835], [6.015, 0.0, 2.835], [6.015, 4.01, 2.835], [4.01, 4.01, 4.253], [4.01, 0.0, 4.253], [8.019, 4.01, 4.253], [8.019, 0.0, 4.253], [3.99, 6.004, 5.794], [4.057, 2.004, 5.612], [8.059, 6.022, 5.605], [8.004, 1.999, 5.791], [2.124, 1.921, 7.073], [6.135, 5.945, 7.073], [1.905, 6.135, 7.204], [5.931, 2.117, 7.216], [6.576, 7.703, 8.732], [2.661, 3.64, 8.754], [6.311, 4.076, 8.835], [2.265, 0.055, 8.835], [0.581, 5.072, 9.008], [4.508, 1.15, 9.034], [4.186, 6.024, 9.996], [0.177, 1.993, 10.01], [6.981, 7.157, 11.154], [2.956, 3.138, 11.186], [0.894, 5.326, 11.422], [4.89, 1.31, 11.449], [2.07, 0.088, 12.116], [6.073, 4.092, 12.101], [3.133, 5.174, 12.625], [7.144, 1.159, 12.625], [4.996, 7.086, 12.668], [0.96, 3.099, 12.685], [7.86, 6.282, 13.929], [3.874, 2.31, 13.951], [4.961, 5.205, 14.589], [0.938, 1.207, 14.594], [3.024, 7.145, 14.586], [6.999, 3.134, 14.599], [5.912, 0.247, 15.483], [1.89, 4.26, 15.484], [5.006, 3.238, 16.456], [1.003, 7.199, 16.365], [6.932, 5.143, 16.438], [2.94, 1.149, 16.38], [7.95, 2.214, 17.289], [4.0, 6.151, 17.287], [0.982, 5.15, 18.137], [5.003, 1.144, 18.122], [2.902, 3.211, 18.096], [6.972, 7.24, 18.084], [1.946, 0.178, 18.908], [5.979, 4.188, 19.17], [0.942, 3.211, 20.027], [5.06, 7.133, 19.916], [2.968, 5.136, 19.978], [6.94, 1.21, 19.971]]}, "structure_relaxed_in_r2scan": {"lattice_angstrom": [[8.019, 0.0, 0.0], [0.0, 8.019, 0.0], [3.08, 3.348, 35.988]], "species": ["Y", "Y", "Ir", "Ir", "Ir", "Ir", "Y", "Y", "As", "As", "Ir", "As", "Ir", "As", "Y", "Ga", "Y", "Ga", "Ga", "Ga", "As", "As", "As", "As", "Ga", "Ga", "Ga", "Ga", "As", "As", "As", "As", "Ga", "Ga", "Ga", "Ga", "As", "As", "As", "As", "Ga", "Ga", "Ga", "Ga", "As", "As", "As", "As", "Ga", "Ga", "Ga", "Ga", "As", "As", "As", "As", "Ga", "Ga", "Ga", "Ga", "As", "As", "As", "As", "Ga", "Ga", "Ga", "Ga", "As", "As", "As", "As", "Ga", "Ga", "Y", "Y", "Ga", "Ga", "As", "As", "Y", "Y", "Ir", "Ir", "Ir", "Ir", "Y", "Y", "Ir", "Ir", "Ir", "Ir", "Y", "Y", "Ir", "Ir", "Ir", "Ir", "Y", "Y", "Ir", "Ir", "Ir", "Ir", "Y", "Y", "Ir", "Ir", "Ir", "Ir"], "cartesian_positions_angstrom": [[0.834, 6.72, -15.329], [5.087, 2.864, -15.277], [7.92, 3.973, -14.566], [5.939, 5.776, -14.339], [3.837, 7.842, -14.255], [1.769, 1.921, -14.104], [2.922, 4.925, -13.424], [6.795, 0.538, -13.31], [1.646, 7.685, -12.688], [4.052, 1.94, -12.72], [6.212, 3.357, -12.377], [0.637, 3.174, -12.317], [8.022, 5.643, -12.24], [5.425, 5.769, -11.985], [3.765, 7.84, -10.82], [1.69, 5.689, -10.32], [4.064, 3.628, -10.353], [6.905, 2.224, -10.147], [7.001, 6.065, -9.926], [1.456, 1.889, -9.954], [6.037, 0.118, -8.761], [1.897, 7.763, -8.6], [1.922, 3.915, -8.446], [6.135, 4.112, -8.481], [3.992, 7.978, -7.228], [7.951, 0.009, -7.155], [4.021, 4.031, -7.065], [0.003, 4.016, -6.947], [4.018, 6.041, -5.684], [4.014, 1.964, -5.728], [8.006, 6.066, -5.649], [8.017, 1.965, -5.654], [6.015, 2.005, -4.253], [6.015, 6.015, -4.253], [2.005, 2.005, -4.253], [2.005, 6.015, -4.253], [6.015, 4.01, -2.835], [6.015, 0.0, -2.835], [2.005, 4.01, -2.835], [2.005, 0.0, -2.835], [0.0, 0.0, -1.418], [0.0, 4.01, -1.418], [4.01, 0.0, -1.418], [4.01, 4.01, -1.418], [0.0, 2.005, 0.0], [0.0, 6.015, 0.0], [4.01, 2.005, 0.0], [4.01, 6.015, 0.0], [2.005, 6.015, 1.418], [2.005, 2.005, 1.418], [6.015, 6.015, 1.418], [6.015, 2.005, 1.418], [2.005, 0.0, 2.835], [2.005, 4.01, 2.835], [6.015, 0.0, 2.835], [6.015, 4.01, 2.835], [4.01, 4.01, 4.253], [4.01, 0.0, 4.253], [8.019, 4.01, 4.253], [8.019, 0.0, 4.253], [3.979, 6.009, 5.773], [4.04, 2.008, 5.602], [8.045, 6.019, 5.6], [7.994, 2.0, 5.771], [2.11, 1.928, 7.092], [6.116, 5.942, 7.09], [1.896, 6.111, 7.226], [5.914, 2.097, 7.229], [6.626, 7.728, 8.721], [2.632, 3.697, 8.735], [6.322, 4.05, 8.817], [2.304, 0.035, 8.822], [0.566, 5.088, 9.054], [4.554, 1.098, 9.058], [4.242, 6.009, 9.993], [0.239, 1.988, 9.99], [7.009, 7.17, 11.148], [2.975, 3.137, 11.161], [0.965, 5.31, 11.482], [4.949, 1.272, 11.491], [2.099, 0.081, 12.1], [6.112, 4.084, 12.068], [3.2, 5.152, 12.636], [7.194, 1.171, 12.631], [5.032, 7.054, 12.676], [0.987, 3.088, 12.694], [7.831, 6.338, 13.896], [3.844, 2.364, 13.904], [5.051, 5.144, 14.566], [1.007, 1.158, 14.579], [3.066, 7.102, 14.597], [7.029, 3.107, 14.604], [5.869, 0.299, 15.415], [1.853, 4.303, 15.426], [5.027, 3.241, 16.472], [1.028, 7.21, 16.373], [6.939, 5.135, 16.454], [2.952, 1.148, 16.384], [7.952, 2.203, 17.251], [4.025, 6.135, 17.258], [1.039, 5.127, 18.076], [5.05, 1.098, 18.064], [2.898, 3.206, 18.026], [6.973, 7.259, 17.994], [1.951, 0.17, 18.894], [6.006, 4.199, 19.189], [1.047, 3.19, 20.0], [5.146, 7.133, 19.926], [2.933, 5.079, 19.989], [6.948, 1.079, 19.988]]}}], "notes_on_the_results": {"notes": ["in cell 1 the two interfaces together are rich in the semiconductor's anions, as the search could choose among a face's endings and add atoms; a real contact with fewer to draw on could have another barrier", "at electron barriers under 0.23 eV the Fermi level is inside r²SCAN's own conduction band, whose electrons may hold the barrier up", "in all of its cells the two crystals have mixed, so the interface isn't abrupt: the barrier there is that of the mixed layer found, and not of the contact's own crystal and face, and the interface energy includes the heat of that reaction, as far as this thin cell and short search let it go", "the search could add or remove atoms at the chemical potentials given, as if from a reservoir, and the interface energy includes what that gained; had the two crystals been their only source, with pure elements left over, the same cells would give 1.35 J/m², or less if those elements reacted in turn", "the calculated gap is 0.2 to 0.4 eV narrower than the measured one"]}, "run_times": ["structure search with the learned potential PET-MAD, 3 runs (84 to 148 atoms): 606 to 1,257 s each on 16 vCPUs (AMD EPYC).", "r²SCAN relaxation in our DFT code, 3 runs (84 to 148 atoms): 169 to 618 s each on 16 vCPUs (AMD EPYC, Intel Xeon).", "r²SCAN single point in our DFT code (148 atoms): 1,223 s on 60 vCPUs (Intel Xeon).", "r²SCAN single point in our DFT code, 2 runs (84 to 110 atoms): 118 to 160 s each on 16 vCPUs (AMD EPYC)."]}